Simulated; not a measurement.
{"formula": "Ba5In4Te4S7", "space_group": "Imm2", "property": "relaxed structure and ground state", "method": {"name": "RPBE", "program": "dft", "in_general": "The crystal is relaxed with density functional theory in a plane-wave PAW code, using RPBE, a GGA functional, with spin. DFT starts from a learned potential's guess (PET-MAD or PET-OMat) where that lies near the starting structure, and from the starting structure too where the guess goes far. A few collinear magnetic orders are tried wherever a moment survives, and the relaxation keeps the starting symmetry unless such an order lowers it. All this is at 0 K, for perfectly ordered crystals, without zero-point energy, spin–orbit coupling, a Hubbard U or long-range dispersion forces.", "caveats": ["Spin–orbit coupling, which is left out, may narrow this gap. In our tests on 257 tellurides, pooled over methods from PBE and r²SCAN to hybrids and G₀W₀, it took 0.2 eV off the gap in the median, and up to 0.6."]}, "values": {"volume_Å3_per_atom": 34.64, "density_g_per_cm3": 4.51, "formation_energy_eV_per_atom": -1.289, "band_gap_eV": 1.29, "least_direct_gap_eV": 1.29, "magnetic_order": "none"}, "structure": {"cell": {"a": 4.474, "b": 40.705, "c": 7.608}, "sites": [["Ba", "2a", 0, 0, 0], ["Ba", "4d", 0, 0.1134, 0.1526], ["Ba", "4d", 0, 0.1819, 0.6517], ["In", "4d", 0, 0.3026, 0.6231], ["In", "4d", 0, 0.4474, 0.0041], ["Te", "4d", 0, 0.0877, 0.6389], ["Te", "4d", 0, 0.2386, 0.048], ["S", "2b", 0, 0.5, 0.1813], ["S", "4d", 0, 0.3405, 0.8781], ["S", "4d", 0, 0.3483, 0.4001], ["S", "4d", 0, 0.448, 0.6742]], "relaxed_in": "RPBE", "starting_structure": "a measured one from the Crystallography Open Database", "before_relaxation": {"space_group": "Imm2", "cell": {"a": 4.376, "b": 39.11, "c": 7.345}, "sites": [["Ba", "2a", 0, 0, 0], ["Ba", "4d", 0, 0.1141, 0.1521], ["Ba", "4d", 0, 0.1851, 0.652], ["In", "4d", 0, 0.3017, 0.6329], ["In", "4d", 0, 0.4457, 0.0138], ["Te", "4d", 0, 0.0891, 0.6554], ["Te", "4d", 0, 0.2405, 0.0737], ["S", "2b", 0, 0.5, 0.1836], ["S", "4d", 0, 0.3414, 0.8857], ["S", "4d", 0, 0.3464, 0.3995], ["S", "4d", 0, 0.4477, 0.6741]]}}, "measured": ["Measured at an unlisted temperature: a = 4.376 Å, b = 39.110 Å and c = 7.345 Å (Tan et al., Dalton Transactions, 2015; COD 7034476). The relaxed volume is 10.2% larger. In the measured cell, the relaxed fractional coordinates put every atom within 0.16 Å of its measured place."], "notes_on_the_results": {"notes": ["Relaxed Ba₅In₄Te₄S₇: space group Imm2, 20 atoms in the primitive cell, 34.64 Å³ per atom, 4.51 g/cm³", "Neighbours: Ba1 has 6 S (2 at 3.30 and 4 at 3.35 Å) [BaS₆ trigonal prism]. Ba2 has 6 S (2 at 3.33, 2 at 3.36 and 2 at 3.39 Å) and 2 Te at 3.84 and 4.05 Å. Ba3 has 4 S (2 at 3.18 and 2 at 3.19 Å) and 4 Te (1 at 3.80, 1 at 3.83 and 2 at 4.01 Å). In1 has 2 S at 2.48 and 2.52 Å (94° apart) and 2 Te at 2.85 Å [InS₂Te₂, with angles of 94, 103, 107 and 121°]. In2 has 2 S at 2.51 and 2.53 Å (122° apart) and 2 Te at 2.85 Å [InS₂Te₂ tetrahedron, angles 103 to 122°]. Te1 and Te2 have 2 In at 2.85 Å (103 to 104° apart) and 3 Ba at 3.80 to 4.05 Å. S1 has 2 In at 2.53 Å (116° apart) and 2 Ba at 3.30 Å. S2, S3 and S4 have 1 In at 2.48 to 2.52 Å and 4 Ba at 3.18 to 3.39 Å.", "Formation energy: −1.289 eV per atom, from bcc Ba (space group Im-3m), tetragonal In (space group I4/mmm), trigonal Te (space group P3_121) and orthorhombic S₈ (space group Fddd).", "Magnetism: no moments survive from a start with parallel spins.", "Band gap (RPBE): 1.29 eV, direct, at Γ. The valence bands are as high at the zone-boundary point k = (0, 1, 0), to within 0.01 eV. Spin–orbit coupling, which is left out, may narrow this gap. In our tests on 257 tellurides, pooled over methods from PBE and r²SCAN to hybrids and G₀W₀, it took 0.2 eV off the gap in the median, and up to 0.6. Here k is in the reciprocal axes of the conventional cell."]}, "run_times": {"this_calculation": ["RPBE single point (20 atoms, 15 k-points, spin-polarised): 39 s on 4 vCPUs (Intel Xeon).", "RPBE relaxation, 2 runs (20 atoms, 15 k-points): 37 s (4 steps) and 55 s (7 steps) on 4 vCPUs (Intel Xeon).", "RPBE relaxation (20 atoms, 80 k-points, 3 steps): 22 s on 16 vCPUs (AMD EPYC).", "RPBE single point with band energies (20 atoms, 15 k-points, bands at 38 k-points): 19 s on 16 vCPUs (AMD EPYC).", "RPBE single point with band energies (20 atoms, 15 k-points, bands at 8 k-points): 24 s on 4 vCPUs (Intel Xeon).", "Together these used 21 vCPU-minutes."]}}